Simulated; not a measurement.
{"formula": "NaIn2PuI6", "space_group": "R3", "property": "magnetic ground state among collinear orders", "method": {"name": "r²SCAN+rVV10", "program": "dft", "known_error": "On compounds of Ce, Yb and the actinides in our tests, it told rightly whether a magnet has a net moment or is an antiferromagnet in 29 of 41, and gave moments to 30 of 43 that have no magnetic order."}, "notes": ["The moments are spins alone, and a site's is that within a sphere whose radius is about 0.4 of its atom's shortest bond.", "The values with spin–orbit coupling rest on a further run, with no atom moved and the spins started along c. All the others leave it out. A small change in an actinide's spin doesn't show that the coupling matters little.", "A partly filled 5f shell has several states in r²SCAN, and a calculation can end in one that is up to 0.1 eV per atom above the lowest, with another gap and another ranking of the magnetic orders.", "The moments on plutonium are the spins alone, without the orbital moment, which opposes the spin and is usually as large or larger. The real moments on plutonium, and their order, may be quite different, or they may vanish. With five 5f electrons plutonium's real moment is about 1 μB at most, and with six it is zero, so a larger spin here doesn't mean a larger real moment.", "r²SCAN puts the filled 5f levels of plutonium too high and the empty ones too low, so the real gap may be much wider than r²SCAN's, as it was by 1.5 to 2 eV in our tests of three dioxides."], "caution": "Some of these results are doubtful; see the notes after them.", "values": {"magnetic_order": "ferromagnetic", "kind_of_order_is_decided_in_this_method": false, "net_moment_μB_per_formula_unit": 5.0, "magnetisation_T": 0.14, "site_moments_μB": {"Pu": 4.92}, "with_spin_orbit": {"sizes_of_spin_moments_μB": {"Pu": 4.75}, "net_spin_moment_μB_per_formula_unit": 4.87}, "without_it_on_the_same_k_points": {"sizes_of_spin_moments_μB": {"Pu": 4.92}, "net_spin_moment_μB_per_formula_unit": 5.0}, "list_of_orders_from_another_structure_or_filling": [{"order": "spins opposed in 2/3 of the Pu–Pu pairs at 8.36 Å and 2/3 at 8.54 Å", "energy_meV_per_magnetic_atom": -34}, {"order": "spins opposed in 2/3 of the Pu–Pu pairs at 8.36 Å and 1/3 at 8.54 Å", "energy_meV_per_magnetic_atom": -31}, {"order": "parallel spins", "energy_meV_per_magnetic_atom": 0}, {"order": "spins opposed in none of the Pu–Pu pairs at 8.36 Å and all at 8.54 Å", "energy_meV_per_magnetic_atom": 0.5}]}, "structure": {"cell": {"a": 8.436, "c": 20.655}, "sites": [["Na", "3a", 0, 0, 0], ["In", "3a", 0, 0, 0.2072], ["In", "3a", 0, 0, 0.7155], ["Pu", "3a", 0, 0, 0.5057], ["I", "9b", 0.0216, 0.6235, 0.2632], ["I", "9b", 0.0628, 0.3288, 0.0935]], "relaxed_in": "r²SCAN+rVV10", "starting_structure": "a calculated one from the Alexandria database"}, "ground_state": {"method": "r²SCAN+rVV10", "program": "dft", "energy_above_hull_meV_per_atom": 45}, "notes_on_the_results": {"notes": ["By their coarse meshes of k-points, the list's energies can be several meV off.", "The magnetic order is undecided, since the lowest states are too close to rank with confidence. One of them has opposed spins and no net moment, and the values are for another.", "This is the lowest state found from four collinear starts. The list's distances and energies, per Pu, are from rougher runs with fewer k-points, on the structure to which parallel spins first relaxed. With the two compared states relaxed and with the full k-points, the best other state lies 0.3 meV per Pu higher.", "Parallel spins gain 48 meV per Pu by a distortion that changes the crystal's symmetry, to which an opposed order led, and the comparison allows for that. Much of that gain may come from another filling of the f orbitals, and not from the atoms' moves.", "A distortion to a lower symmetry strains the crystal by up to 0.3% and shifts atoms by up to 0.01 Å, which is averaged out in the structure that is given.", "The list is from before parallel spins gained 48 meV per Pu, so its differences hold much of that gain, and aren't couplings of the spins."]}}